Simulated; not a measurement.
{"material": "GaN with Sc on 50% of the cation sites, with the dopants in quasi-random arrangement 3, stress-free", "series": ["GaN with 24 Sc on cation sites, in a cell of 48 formula units, stress-free: the dopants' arrangement changes", "GaN with n Sc on cation sites, in a cell of 48 formula units, with the dopants in quasi-random arrangement 3, stress-free: the number n changes"], "method": "Plane-wave PAW DFT in our DFT code, with static nuclei, in a neutral periodic cell of 48 formula units, Ga24Sc24N48. Structures were searched with the learned potential PET-MAD, which also proposed the steps, and relaxed on r²SCAN+rVV10's forces at the k-point (¼, ¼, ¼). Values in r²SCAN, PBEsol and LDA are each relaxed again in that functional, on its own lattice, and HSE06's are single points on the r²SCAN+rVV10 structures. Energies, gaps and charges are taken on four k-points that include Γ, after a search for lower electronic states, which also tries spin in the main method, and in the others if the gap is narrow. A gap is between the last filled and the first empty level there, a defect's included. The smooth cutoff is centred at 570 eV, or 510 eV in HSE06. The cell's size and c/a are free, and it keeps its hexagonal shape. The cations are in one fixed quasi-random arrangement. Coordinations are Hoppe's effective ones, with their weighted bond lengths. The dopants' and vacancies' sites aren't searched again in the reversed state, so it can differ in energy. Uniform reversal is a climbing elastic band on which the columns of atoms along c are held in step. The atoms are otherwise free. A barrier is its top over the starting state. That top wasn't tested for a second unstable direction, so a lower way may lie beside it. The polarisation is half the charge that a reversal moves along c, by Berry phases. Those phases, and the images' and the reversed state's energies, are at (¼, ¼, ¼). The steepest slope is the field along c at which the band's own path would run downhill throughout. Nothing is relaxed in a field, so it only estimates the intrinsic coercive field. Real films switch by nuclei and moving walls, at lower fields. The free path holds no atoms, and its barrier depends on the cell's size. It was searched with PET-MAD, on which its way between the saddles rests. The other methods have only the saddle that is highest in the main one.", "known_errors": ["The checks against measurements give mean differences, for r²SCAN+rVV10 unless another method is named. Our marks were set beforehand. A value's is in brackets, and changes between compositions or stresses have to be within 50% of their size, with 80% going the right way.", "The polarisation, against the remanent one of AlScN, AlBN, AlYN, AlGdN, GaScN and ZnMgO films: 7% off on 15 values (mark 10%); the changes are 37% off; 6 of 6 go the right way. This met our marks.", "The steepest slope of a uniform reversal's energy against its polarisation, in stress-free cells, against alloy films' coercive fields: 4.0 times as large on 9 values (mark 50%). This missed our marks. In clamped AlScN it's 6 times. Films switch by nuclei and moving walls.", "That slope's relative changes, against those of coercive fields: the changes are 39% off; 12 of 14 go the right way. This met our marks.", "Barriers have no measured values. Other dopants weren't checked, nor the effects of vacancies.", "VASP's r²SCAN+rVV10 differs by 1% on 6 barriers (of 228 meV per formula unit on average).", "In undoped crystals, on 24 barriers (of 409 meV per formula unit on average), the differences from the RPA are 3% for r²SCAN+rVV10, 4% for r²SCAN, 8% for PBEsol, 4% for LDA and 2% for HSE06.", "The free path is searched twice, the second time harder, and the lower sound one is kept. ", "Our DFT code warns that the Berry phases' mesh is coarse, but 2×2×4 k-points changed 7 polarisations by 0.2% at most.", "Another quasi-random arrangement of the dopants changed 12 uniform barriers by 4% on average, and 19 meV per formula unit at most."], "starting_state": {"r²SCAN+rVV10": {"a_A": 3.387, "c_A": 5.079, "c_over_a": 1.5, "mean_u": 0.4015, "least_and_most_buckling_of_a_column_A": [0.4, 0.6], "volume_per_cation_site_A3": 25.23, "by_element": {"Ga": {"coordination": 4.0, "bond_A": 1.966, "bader_charge_e": 1.63}, "Sc": {"coordination": 4.0, "bond_A": 2.088, "bader_charge_e": 1.89}, "N": {"coordination": 3.9, "bond_A": 2.017, "bader_charge_e": -1.76}}}, "gap_eV": {"r²SCAN+rVV10": 2.96, "HSE06": 3.73}}, "uniform_reversal": {"by the layered hexagonal structure": {"motion": "Each buckled layer flattens, and buckles the other way.", "barrier_meV_per_formula_unit": {"r²SCAN+rVV10": 78.9, "r²SCAN": 90.4, "PBEsol": 63.8, "LDA": 57.8, "HSE06": 87.4}, "polarisation_uC_per_cm2": {"r²SCAN+rVV10": 99.6, "r²SCAN": 102.0, "PBEsol": 99.2, "LDA": 96.6}, "steepest_slope_as_a_field_there_and_back_MV_per_cm": {"r²SCAN+rVV10": [8.8, 8.4], "r²SCAN": [9.4, 9.1], "PBEsol": [7.3, 6.9], "LDA": [7.1, 6.7]}, "reversed_state's_energy_meV_per_formula_unit": {"r²SCAN+rVV10": 3.3, "r²SCAN": 2.9, "PBEsol": 2.9, "LDA": 3.6}, "r²SCAN+rVV10": {"anions'_mean_travel_against_the_cations_A": 1.011, "effective_charge_of_an_anion_over_that_travel_e": -3.1, "images": {"charge_switched_uC_per_cm2": [0.0, 7.4, 17.0, 28.6, 44.6, 68.4, 101.8, 135.0, 157.1, 171.9, 183.2, 192.3, 199.3], "energy_meV_per_formula_unit": [0.0, 2.7, 11.7, 27.0, 48.0, 69.3, 78.0, 67.9, 47.4, 28.4, 14.4, 6.0, 3.3], "largest_force_left_eV_per_A": 0.03}}, "top": {"r²SCAN+rVV10": {"a_A": 3.519, "c_A": 4.507, "c_over_a": 1.281, "mean_u": 0.5026, "least_and_most_buckling_of_a_column_A": [-0.02, -0.01], "volume_per_cation_site_A3": 24.17, "by_element": {"Ga": {"coordination": 4.2, "bond_A": 2.022, "bader_charge_e": 1.66}, "Sc": {"coordination": 4.8, "bond_A": 2.136, "bader_charge_e": 1.89}, "N": {"coordination": 4.4, "bond_A": 2.077, "bader_charge_e": -1.77}}}, "gap_eV": {"r²SCAN+rVV10": 1.89, "HSE06": 2.69}}}}, "lowest_free_path_found": {"search": "PET-MAD relaxed 10 paths, towards 1 reversed state. The one that was kept, by its r²SCAN+rVV10 top, began as the route by the layered hexagonal structure, taken as a moving front. It has 9 high summits in PET-MAD, of which r²SCAN+rVV10 refined 1.", "barrier_meV_per_formula_unit": {"r²SCAN+rVV10": 55.7, "r²SCAN": 60.2, "PBEsol": 47.8, "LDA": 44.1, "HSE06": 59.9}, "r²SCAN+rVV10": {"barrier_eV_per_cell": 2.67, "barrier_over_the_lowest_uniform_one": 0.71, "columns_at_the_top": {"under a fifth of the way": 11, "on their way": 12, "over four fifths of the way": 1}}, "top": {"r²SCAN+rVV10": {"a_A": 3.465, "c_A": 4.766, "c_over_a": 1.375, "mean_u": 0.468, "least_and_most_buckling_of_a_column_A": [-0.4, 0.43], "volume_per_cation_site_A3": 24.78, "by_element": {"Ga": {"coordination": 3.9, "bond_A": 1.971, "bader_charge_e": 1.64}, "Sc": {"coordination": 4.3, "bond_A": 2.12, "bader_charge_e": 1.9}, "N": {"coordination": 3.9, "bond_A": 2.033, "bader_charge_e": -1.77}}}, "gap_eV": {"r²SCAN+rVV10": 2.14, "HSE06": 2.93}}}, "changes": {"from": "GaN with Sc on 50% of the cation sites, stress-free", "the barrier to uniform reversal by the layered hexagonal structure, in meV per formula unit": {"r²SCAN+rVV10": 0.1, "r²SCAN": -0.2, "PBEsol": -0.5, "LDA": 0.2, "HSE06": -0.5, "methods_agree_on_the_sign": "too close to tell"}, "the barrier on the lowest free path found, in meV per formula unit": {"r²SCAN+rVV10": 2.0, "PBEsol": -0.9, "HSE06": 3.1, "methods_agree_on_the_sign": "too close to tell among these, but there is no value in r²SCAN and LDA", "note": "The other case's record lists a doubt on this."}, "the polarisation that reverses by the layered hexagonal structure, in μC/cm²": {"r²SCAN+rVV10": -1.3, "r²SCAN": -1.0, "PBEsol": -2.1, "LDA": -3.0, "methods_agree_on_the_sign": "yes"}}, "r²SCAN+rVV10_structure_at_the_top_by_the_layered_hexagonal_structure": {"cell_A": [[10.558, 0.0, 0.0], [0.0, 12.192, 0.0], [0.0, 0.0, 9.014]], "fractional_positions": {"Ga": "0.0024 0.0011 0.9741; 0.1686 0.2439 0.9730; 0.1694 0.4080 0.2236; 0.9990 0.0048 0.4744; 0.1730 0.2486 0.4759; 0.1720 0.9194 0.7214; 0.3271 0.0038 0.9742; 0.3355 0.1674 0.2230; 0.4969 0.2521 0.4755; 0.3367 0.1649 0.7260; 0.5011 0.4187 0.7252; 0.3327 0.4962 0.9762; 0.4990 0.9208 0.2255; 0.3330 0.4940 0.4734; 0.3389 0.6648 0.7225; 0.4982 0.9232 0.7253; 0.8329 0.2448 0.9749; 0.6681 0.0056 0.4794; 0.8315 0.2451 0.4771; 0.6614 0.1710 0.7256; 0.8290 0.4110 0.7238; 0.8365 0.7545 0.9739; 0.8307 0.9199 0.2236; 0.6647 0.6691 0.7228", "Sc": "0.0016 0.1666 0.2258; 0.0031 0.1663 0.7242; 0.1784 0.4104 0.7259; 0.0020 0.4895 0.9747; 0.1684 0.7529 0.9687; 0.9989 0.6650 0.2228; 0.1641 0.9219 0.2253; 0.0030 0.4899 0.4747; 0.1672 0.7505 0.4793; 0.9936 0.6627 0.7257; 0.4961 0.2490 0.9707; 0.4927 0.4140 0.2263; 0.3373 0.0078 0.4765; 0.4964 0.7552 0.9709; 0.3308 0.6612 0.2261; 0.5000 0.7550 0.4770; 0.6639 0.0001 0.9743; 0.6637 0.1625 0.2322; 0.8313 0.4087 0.2257; 0.6669 0.5019 0.9716; 0.6675 0.6741 0.2216; 0.6650 0.4990 0.4772; 0.8322 0.7585 0.4726; 0.8347 0.9216 0.7259", "N": "0.9881 0.9982 0.2243; 0.1774 0.2486 0.2265; 0.0029 0.1688 0.4773; 0.1757 0.4084 0.4799; 0.0128 0.9964 0.7267; 0.1780 0.2413 0.7251; 0.9999 0.1670 0.9748; 0.1760 0.4061 0.9719; 0.0080 0.4896 0.2249; 0.1656 0.7516 0.2258; 0.9986 0.6627 0.4778; 0.1602 0.9239 0.4725; 0.9946 0.4892 0.7266; 0.1749 0.7525 0.7255; 0.9938 0.6661 0.9730; 0.1662 0.9252 0.9770; 0.3410 0.0068 0.2285; 0.4925 0.2453 0.2230; 0.3365 0.1757 0.4800; 0.4940 0.4122 0.4772; 0.3338 0.0008 0.7257; 0.4991 0.2530 0.7253; 0.3247 0.1618 0.9717; 0.4938 0.4201 0.9768; 0.3212 0.4917 0.2268; 0.4955 0.7607 0.2255; 0.3343 0.6559 0.4738; 0.5108 0.9260 0.4825; 0.3453 0.5048 0.7253; 0.4998 0.7523 0.7255; 0.3325 0.6567 0.9775; 0.4853 0.9250 0.9710; 0.6649 0.9915 0.2252; 0.8320 0.2431 0.2306; 0.6625 0.1686 0.4803; 0.8307 0.4047 0.4745; 0.6595 0.0080 0.7297; 0.8226 0.2504 0.7239; 0.6721 0.1694 0.9791; 0.8313 0.4043 0.9780; 0.6647 0.5023 0.2252; 0.8366 0.7613 0.2304; 0.6658 0.6692 0.4705; 0.8333 0.9328 0.4798; 0.6669 0.5020 0.7259; 0.8236 0.7494 0.7205; 0.6748 0.6766 0.9769; 0.8420 0.9159 0.9725"}}, "run_times": ["one route's r²SCAN+rVV10 relaxations and elastic bands in our DFT code, with starts and steps from PET-MAD (96 atoms): 952 s on 8 vCPUs (Intel Xeon).", "a search for paths with PET-MAD, and its r²SCAN+rVV10 saddles in our DFT code, 2 runs (96 atoms): 3,279 to 4,729 s each on 16 vCPUs (AMD EPYC, Intel Xeon).", "r²SCAN+rVV10 single points in our DFT code, with a search for lower electronic states and Bader charges (96 atoms): 2,319 s on 8 vCPUs (Intel Xeon).", "the phases, bands and saddle relaxed again in r²SCAN, in our DFT code, with steps from PET-MAD (96 atoms): 1,605 s on 8 vCPUs (Intel Xeon).", "r²SCAN single points in our DFT code, with a search for lower electronic states (96 atoms): 990 s on 8 vCPUs (Intel Xeon).", "the phases, bands and saddle relaxed again in PBEsol, in our DFT code, with steps from PET-MAD (96 atoms): 387 s on 8 vCPUs (Intel Xeon).", "PBEsol single points in our DFT code, with a search for lower electronic states (96 atoms): 212 s on 8 vCPUs (Intel Xeon).", "the phases, bands and saddle relaxed again in LDA, in our DFT code, with steps from PET-MAD (96 atoms): 497 s on 8 vCPUs (Intel Xeon).", "LDA single points in our DFT code, with a search for lower electronic states (96 atoms): 480 s on 8 vCPUs (Intel Xeon).", "HSE06 single points in our DFT code, with a search for lower electronic states (96 atoms): 1,561 s on 16 vCPUs (Intel Xeon).", "r²SCAN+rVV10 single points in our DFT code, with a search for lower electronic states and Berry phases (96 atoms): 1,672 s on 8 vCPUs (Intel Xeon).", "r²SCAN single points in our DFT code, with a search for lower electronic states and Berry phases (96 atoms): 791 s on 8 vCPUs (Intel Xeon).", "PBEsol single points in our DFT code, with a search for lower electronic states and Berry phases (96 atoms): 441 s on 8 vCPUs (Intel Xeon).", "LDA single points in our DFT code, with a search for lower electronic states and Berry phases (96 atoms): 135 s on 8 vCPUs (Intel Xeon)."]}